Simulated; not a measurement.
{"formula": "Pr21Fe8C12Bi7", "space_group": "Fm-3m", "property": "Bader charges", "method": {"name": "r²SCAN, with Bader's analysis of the density", "program": "our DFT code", "known_error": "In our tests on ten compounds of lanthanides with 4f in the core, our DFT code's charge on the lanthanide was 0.03 to 0.08 e higher than VASP's, and no other element's differed by more."}, "notes": ["Sites are numbered by element in the order of the structure's list, and are given only where an element's atoms differ by 0.05 e or more.", "A Bader charge is not an oxidation state: in a salt it's usually smaller, and in an alloy it also counts how the atoms share the space.", "Our own script averages the atoms' charges, and gives any maximum of the density on a bond between two like atoms of a non-metal or metalloid to those atoms.", "Electrons between the atoms, as in an electride, count as an atom's unless the density has a maximum there.", "The values leave out spin–orbit coupling.", "The remaining notes are on the crystal's structure and ground state.", "Pr is calculated as trivalent, with its 4f electrons held in the core, so their moment and levels are left out. Its PAW file is pslibrary's, regenerated with an added f projector that was set by agreement with VASP.", "r²SCAN can give a metal moments that are too large, or that the real one lacks, and can choose the wrong order."], "caution": "The crystal's structure or ground state is in some doubt; see the notes after the results.", "structure": {"cell": {"a": 16.413}, "sites": [["Pr", "4a", 0, 0, 0], ["Pr", "32f", 0.138, 0.138, 0.138], ["Pr", "48i", 0.5, 0.171, 0.171], ["Fe", "32f", 0.3063, 0.3063, 0.3063], ["C", "48g", 0.1077, 0.25, 0.25], ["Bi", "4b", 0.5, 0.5, 0.5], ["Bi", "24e", 0.2085, 0, 0]], "relaxed_in": "r²SCAN", "starting_structure": "a measured one from the Crystallography Open Database"}, "values": {"mean_charges_e": {"Pr": 1.45, "Fe": 0.27, "C": -1.68, "Bi": -1.77}, "charges_of_unlike_sites_e": {"Pr1": 1.31, "Pr2": 1.49, "Pr3": 1.44, "Bi1": -1.73, "Bi2": -1.78}, "mean_basin_volumes_Å3": {"Pr": 23.2, "Fe": 14.0, "C": 15.1, "Bi": 46.4}}, "ground_state": {"method": "r²SCAN", "program": "our DFT code", "energy_above_hull_meV_per_atom": 0, "magnetic_order_without_4f_moments": "antiferromagnetic"}, "notes_on_the_results": {"notes": ["The remaining notes are on the crystal's structure and ground state.", "In its magnetic order, a distortion strains the crystal by up to 0.2% and shifts atoms by up to 0.01 Å, which is averaged out in the structure that is given."]}, "run_times": {"this_property": ["Our DFT code, r²SCAN single point with Bader charges (48 atoms, 5×5×5 k-mesh, spin-polarised): 11 min on 16 vCPUs (Intel Xeon)."]}}